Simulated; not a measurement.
{"formula": "Cs2KP", "space_group": "P6_3/mmc", "property": "orbital make-up of the electronic states", "method": {"name": "r²SCAN+rVV10, with Löwdin's projections of the states", "program": "our DFT code", "known_error": "In our tests on 61 crystals, our DFT code and VASP agreed within 0.05 eV on a centre and 1 point on a share nine times in ten, but another choice of orbitals often changes a share by 10 to 60% of itself, and typically moves a centre by 0.1 eV, or by 0.3 for an early metal's d and 0.7 for a metal's p."}, "notes": ["Our DFT code projects the states on free atoms' orbitals, made orthogonal by Löwdin's method, and our own script averages over energy, so counts and shares are approximate.", "A shell's centre is the mean energy of the middle 80% of its filled states, over all its element's atoms, and its marks are the means around their 10% and 90% points. Its count includes its share of the bonds, so a formally empty shell has one too.", "Energies are from the valence-band top, and states are counted down to −17 eV. A shell may have gaps between its marks, so its centre is a mean and needn't be a level. Weight in a distant band can pull a mark far out, and the centre too.", "The shares of the highest filled and the lowest empty state are means over any states that are degenerate with them. Those within 0.3 eV can differ, since a flatter band nearby can outweigh that state.", "The empty d shell of Cs isn't projected on, so the other atoms' shares take in part of that weight.", "These states are calculated without spin–orbit coupling, which would split Cs 5p."], "caution": "Some of these results are doubtful; see the notes after them.", "values": {"filled_shells": {"Cs 5p": {"electrons_per_atom": 5.9, "centre_eV": -9.94, "lower_mark_eV": -10.5, "upper_mark_eV": -9.3}, "K 3p": {"electrons_per_atom": 6.0, "centre_eV": -14.91, "lower_mark_eV": -15.1, "upper_mark_eV": -14.8}, "P 3p": {"electrons_per_atom": 4.8, "centre_eV": -0.37, "lower_mark_eV": -0.7, "upper_mark_eV": -0.1}}, "shares_within_0.3_eV_of_the_valence_band_top_percent": {"P 3p": 86, "the rest": 14}, "shares_within_0.3_eV_of_the_conduction_band_bottom_percent": {"P 3p": 10, "the rest": 90}, "shares_of_the_highest_filled_state_percent": {"P 3p": 93, "the rest": 7}, "shares_of_the_lowest_empty_state_percent": {"the rest": 100}}, "structure": {"cell": {"a": 5.756, "c": 11.297}, "sites": [["Cs", "4f", "1/3", "2/3", 0.5846], ["K", "2b", 0, 0, 0.25], ["P", "2c", "1/3", "2/3", 0.25]], "relaxed_in": "r²SCAN+rVV10", "starting_structure": "a calculated one from the Alexandria database"}, "ground_state": {"method": "r²SCAN+rVV10", "program": "our DFT code", "energy_above_hull_meV_per_atom": 0, "magnetic_order": "none"}, "notes_on_the_results": {"notes": ["The highest energy at which Cs 5p holds most of the states is −9.24 eV, and the next band begins 1.25 eV above that. The highest energy at which K 3p holds most of the states is −14.79 eV, and the next band begins 4.10 eV above that.", "The rest of the states lies in shells that aren't named, such as most elements' outer s, or in no orbital, as between the atoms. At the conduction-band bottom it is so large that the named shells are a poor description. Most metals' empty p shells aren't projected on, so their neighbours' counts and shares take in part of that weight.", "The remaining notes are on the crystal's structure and ground state.", "In r²SCAN+rVV10, a gap as narrow as this crystal's is often half the real one, or less."]}, "run_times": {"this_property": ["Our DFT code, r²SCAN+rVV10 single point with density of states (8 atoms, 108 k-points, 605-point k-mesh for the density of states): 13 s on 16 vCPUs (AMD EPYC)."]}}